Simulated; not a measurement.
{"series": "The ions of MoCpₙCl2, in the gas", "what_changes": "the number of Cp ligands, n", "about": "These values are gathered from the members' own records, and the series may have further members that aren't given here. A pair of members is compared in the methods that have both. The methods disagree on it if two put it in opposite orders, each by more than any stated margin, and it's otherwise too close to tell if one is within that margin. Signs are counted likewise. A percentage is null where the mean size is within the margin. Agreement between methods doesn't show that they're right.", "quantities": [{"quantity": "the vertical ionisation energy, in eV", "methods_and_checks": ["Single points in PySCF, in a triple-zeta basis with diffuse functions (quadruple zeta for CCSD(T)), on ωB97X-D3(BJ) structures, with a shared spin–orbit shift and, unless the value is vertical, zero-point energy. A member may never have been made. The check that follows covers only the members that are marked as within it. On 24 measured vertical ionisation energies of transition metals' compounds (d⁰ and d¹⁰ halides and oxides, metallocenes and two carbonyls), ωB97M-V is off by a mean of 0.22 eV (2.3%), which passes the limit of 5% that was set beforehand, as do its trends."], "members": [{"member": "MoCl2", "ωB97M-V": 8.88, "PBE0-D3(BJ)": 8.83, "r²SCAN-D4": 8.67, "B2GP-PLYP-D3(BJ)": 8.73, "CCSD(T)": 8.78}, {"member": "MoCpCl2", "ωB97M-V": 7.68, "PBE0-D3(BJ)": 7.56, "r²SCAN-D4": 7.39, "B2GP-PLYP-D3(BJ)": 7.44, "CCSD(T)": 7.57}, {"member": "MoCp2Cl2", "ωB97M-V": 6.97, "PBE0-D3(BJ)": 6.8, "r²SCAN-D4": 6.7, "B2GP-PLYP-D3(BJ)": 6.81}], "agreement": {"margin": 0.05, "all methods": {"on_each_member's_sign": {"agree": 3, "disagree": 0}, "on_each_pair's_order": {"agree": 3, "disagree": 0}}, "PBE0-D3(BJ) against ωB97M-V": {"on_each_member's_sign": {"agree": 3, "disagree": 0}, "on_each_pair's_order": {"agree": 3, "disagree": 0}, "mean_difference": -0.113, "mean_absolute_difference_as_percent_of_the_mean_size": 1.4, "mean_absolute_difference_in_changes_between_members_as_percent_of_their_mean_size": 6.3}, "r²SCAN-D4 against ωB97M-V": {"on_each_member's_sign": {"agree": 3, "disagree": 0}, "on_each_pair's_order": {"agree": 3, "disagree": 0}, "mean_difference": -0.257, "mean_absolute_difference_as_percent_of_the_mean_size": 3.3, "mean_absolute_difference_in_changes_between_members_as_percent_of_their_mean_size": 4.2}, "B2GP-PLYP-D3(BJ) against ωB97M-V": {"on_each_member's_sign": {"agree": 3, "disagree": 0}, "on_each_pair's_order": {"agree": 3, "disagree": 0}, "mean_difference": -0.183, "mean_absolute_difference_as_percent_of_the_mean_size": 2.3, "mean_absolute_difference_in_changes_between_members_as_percent_of_their_mean_size": 4.7}, "CCSD(T) against ωB97M-V": {"on_each_member's_sign": {"agree": 2, "disagree": 0}, "on_each_pair's_order": {"agree": 1, "disagree": 0}, "mean_difference": -0.105, "mean_absolute_difference_as_percent_of_the_mean_size": 1.3, "mean_absolute_difference_in_changes_between_members_as_percent_of_their_mean_size": 0.8}}}, {"quantity": "the adiabatic ionisation energy, in eV", "methods_and_checks": ["Single points in PySCF, in a triple-zeta basis with diffuse functions (quadruple zeta for CCSD(T)), on ωB97X-D3(BJ) structures, with a shared spin–orbit shift and, unless the value is vertical, zero-point energy. A member may never have been made. Each ion has the lowest form that any start reached. Other isomers weren't searched for, and may lie lower. The check that follows covers only the members that are marked as within it. On 23 measured adiabatic ionisation energies of transition metals' compounds (small oxides, carbonyls, Cp compounds and three monofluorides), ωB97M-V is off by a mean of 0.22 eV (2.9%), which passes the limit of 5% that was set beforehand, as do its trends."], "members": [{"member": "MoCl2", "ωB97M-V": 8.69, "PBE0-D3(BJ)": 8.64, "r²SCAN-D4": 8.52, "B2GP-PLYP-D3(BJ)": 8.56, "CCSD(T)": 8.62}, {"member": "MoCpCl2", "ωB97M-V": 7.35, "PBE0-D3(BJ)": 7.22, "r²SCAN-D4": 7.11, "B2GP-PLYP-D3(BJ)": 7.11, "CCSD(T)": 7.26}, {"member": "MoCp2Cl2", "ωB97M-V": 6.65, "PBE0-D3(BJ)": 6.5, "r²SCAN-D4": 6.42, "B2GP-PLYP-D3(BJ)": 6.5}], "agreement": {"margin": 0.05, "all methods": {"on_each_member's_sign": {"agree": 3, "disagree": 0}, "on_each_pair's_order": {"agree": 3, "disagree": 0}}, "PBE0-D3(BJ) against ωB97M-V": {"on_each_member's_sign": {"agree": 3, "disagree": 0}, "on_each_pair's_order": {"agree": 3, "disagree": 0}, "mean_difference": -0.11, "mean_absolute_difference_as_percent_of_the_mean_size": 1.5, "mean_absolute_difference_in_changes_between_members_as_percent_of_their_mean_size": 4.9}, "r²SCAN-D4 against ωB97M-V": {"on_each_member's_sign": {"agree": 3, "disagree": 0}, "on_each_pair's_order": {"agree": 3, "disagree": 0}, "mean_difference": -0.213, "mean_absolute_difference_as_percent_of_the_mean_size": 2.8, "mean_absolute_difference_in_changes_between_members_as_percent_of_their_mean_size": 3.4}, "B2GP-PLYP-D3(BJ) against ωB97M-V": {"on_each_member's_sign": {"agree": 3, "disagree": 0}, "on_each_pair's_order": {"agree": 3, "disagree": 0}, "mean_difference": -0.173, "mean_absolute_difference_as_percent_of_the_mean_size": 2.3, "mean_absolute_difference_in_changes_between_members_as_percent_of_their_mean_size": 5.4}, "CCSD(T) against ωB97M-V": {"on_each_member's_sign": {"agree": 2, "disagree": 0}, "on_each_pair's_order": {"agree": 1, "disagree": 0}, "mean_difference": -0.08, "mean_absolute_difference_as_percent_of_the_mean_size": 1.0, "mean_absolute_difference_in_changes_between_members_as_percent_of_their_mean_size": 1.5}}}, {"quantity": "the adiabatic electron affinity, in eV", "methods_and_checks": ["Single points in PySCF, in a triple-zeta basis with diffuse functions (quadruple zeta for CCSD(T)), on ωB97X-D3(BJ) structures, with a shared spin–orbit shift and, unless the value is vertical, zero-point energy. A member may never have been made. Each ion has the lowest form that any start reached. Other isomers weren't searched for, and may lie lower. The check that follows covers only the members that are marked as within it. On 36 measured adiabatic electron affinities of transition metals' compounds (mostly oxides and carbonyls, with only two halides), ωB97M-V is off by a mean of 0.20 eV (9.8%), which passes the limit of 12% that was set beforehand, as do its trends."], "members": [{"member": "MoCl2", "ωB97M-V": 2.35, "PBE0-D3(BJ)": 2.38, "r²SCAN-D4": 2.34, "B2GP-PLYP-D3(BJ)": 2.36, "CCSD(T)": 2.45}, {"member": "MoCpCl2", "ωB97M-V": 1.78, "PBE0-D3(BJ)": 1.62, "r²SCAN-D4": 1.62, "B2GP-PLYP-D3(BJ)": 1.77, "CCSD(T)": 1.82}, {"member": "MoCp2Cl2", "note": "MoCp2Cl2⁻ has 1 stretched or broken Mo–Cl bond (4.59 Å). Without the long bond, its pieces are C10H10ClMo (Hirshfeld charge -0.28) and Cl (Hirshfeld charge -0.72). So this value isn't comparable with an intact ion's.", "ωB97M-V": 1.73, "PBE0-D3(BJ)": 1.58, "r²SCAN-D4": 1.56, "B2GP-PLYP-D3(BJ)": 1.39}], "agreement": {"margin": 0.05, "all methods": {"on_each_member's_sign": {"agree": 3, "disagree": 0}, "on_each_pair's_order": {"agree": 2, "disagree": 0, "too_close_to_tell": 1}}, "PBE0-D3(BJ) against ωB97M-V": {"on_each_member's_sign": {"agree": 3, "disagree": 0}, "on_each_pair's_order": {"agree": 2, "disagree": 0, "too_close_to_tell": 1}, "mean_difference": -0.0933, "mean_absolute_difference_as_percent_of_the_mean_size": 5.8, "mean_absolute_difference_in_changes_between_members_as_percent_of_their_mean_size": 30.6}, "r²SCAN-D4 against ωB97M-V": {"on_each_member's_sign": {"agree": 3, "disagree": 0}, "on_each_pair's_order": {"agree": 2, "disagree": 0, "too_close_to_tell": 1}, "mean_difference": -0.113, "mean_absolute_difference_as_percent_of_the_mean_size": 5.8, "mean_absolute_difference_in_changes_between_members_as_percent_of_their_mean_size": 25.8}, "B2GP-PLYP-D3(BJ) against ωB97M-V": {"on_each_member's_sign": {"agree": 3, "disagree": 0}, "on_each_pair's_order": {"agree": 2, "disagree": 0, "too_close_to_tell": 1}, "mean_difference": -0.113, "mean_absolute_difference_as_percent_of_the_mean_size": 6.1, "mean_absolute_difference_in_changes_between_members_as_percent_of_their_mean_size": 56.5}, "CCSD(T) against ωB97M-V": {"on_each_member's_sign": {"agree": 2, "disagree": 0}, "on_each_pair's_order": {"agree": 1, "disagree": 0}, "mean_difference": 0.07, "mean_absolute_difference_as_percent_of_the_mean_size": 3.4, "mean_absolute_difference_in_changes_between_members_as_percent_of_their_mean_size": 10.5}}}, {"quantity": "the peak of the total cross section for ionisation by electrons, in Å²", "methods_and_checks": ["The binary-encounter-Bethe (BEB) model, on PySCF's Hartree–Fock orbitals with its threshold moved to DFT's ionisation energy, or on G₀W₀'s levels from ωB97X-D3(BJ). Both have core potentials beyond Ne. On 1 measured peak cross section of a transition metal's compound, BEB on Hartree–Fock's levels is off by 0.30 Å² (2.0%), but that is too few to judge."], "members": [{"member": "MoCl2", "BEB on Hartree–Fock's levels": 11.1, "BEB on G₀W₀'s levels": 12.7}, {"member": "MoCpCl2", "BEB on Hartree–Fock's levels": 20.8, "BEB on G₀W₀'s levels": 24.3}, {"member": "MoCp2Cl2", "BEB on Hartree–Fock's levels": 32.9, "BEB on G₀W₀'s levels": 38.1}], "agreement": {"BEB on G₀W₀'s levels against BEB on Hartree–Fock's levels": {"on_each_member's_sign": {"agree": 3, "disagree": 0}, "on_each_pair's_order": {"agree": 3, "disagree": 0}, "mean_difference": 3.43, "mean_absolute_difference_as_percent_of_the_mean_size": 15.9, "mean_absolute_difference_in_changes_between_members_as_percent_of_their_mean_size": 16.5}}}, {"quantity": "the mean static electronic polarisability, in Å³", "methods_and_checks": ["ωB97M-V without its VV10 term, in PySCF, with all electrons in x2c-TZVPPall and diffuse functions. The polarisability is the electronic part alone, from the dipole in small static fields. The check that follows covers only the members that are marked as within it. On 16 measured polarisabilities (of hydrides, halides, three metallocenes and OsO4), ωB97M-V is off by a mean of 0.31 Å³ (3.6%), which passes the limit of 6% that was set beforehand, as do its trends."], "members": [{"member": "MoCl2", "ωB97M-V": 10.7}, {"member": "MoCpCl2", "ωB97M-V": 17.7}, {"member": "MoCp2Cl2", "ωB97M-V": 24.6}]}]}